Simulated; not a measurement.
{"film": "amorphous In–Al–Zn oxide (In:Al:Zn = 3:1:2)", "defect": "one H in an oxygen vacancy", "series": "Single H atoms in oxygen vacancies in amorphous In–Al–Zn oxide (In:Al:Zn = 3:1:2), from site to site", "method": "Plane-wave PAW DFT in our DFT code, at the one k-point (¼, ¼, ¼) and at the film's own fixed lattice. r²SCAN found the structures, with the middle of a smooth cutoff at 330 eV in the searches and then at 540 eV. HSE06, DD-PBE0 and HISS are single points at those structures, at 510 eV. DD-PBE0 has 1/ε∞ = 0.274 of exact exchange, by the film's calculated ε∞, and HISS is a double range-separated hybrid. An even number of electrons was relaxed without spin, and then tested for a lower magnetic state in r²SCAN, but in the hybrids only at saddles with a narrow gap. \"HSE06, relaxed\" is no single point, but has each structure converged again in HSE06. At each charge DFT relaxed starting structures about the site, and for a full shell that stayed there a learned potential proposed more. The lowest form at the site was taken, which needn't be the lowest in the cell. Where hops were searched, it then settled, step by step, into any lower minimum that it reaches with its electrons kept, either over less than 0.2 eV or, if that minimum is no hop away, by a way no higher than its lowest hop. Values are for the settled form unless they say otherwise. Only forms with the H on metal were searched, and a hydroxyl beside trapped electrons may lie lower, as one did by 1.1 eV in r²SCAN in a cell of amorphous SnO₂. Further electrons count as the defect's if a metal within 4.2 Å of the H has a good share of them, so their trap may be a new bond beside it. Some starts at −1 moved metals, an O or the H by 1 to 3 Å to make room for one, and how fast such a form arises is unknown. The learned potential followed up only the first round of those starts, and only where that gave a new or lower form. A formation energy has the Fermi level at the conduction edge, counts O from ½O₂ and H from ½H₂ at rest, and has Kumagai and Oba's correction for a charge's images. A level (q/q′) is the Fermi level at which those charges tie. Levels are counted from the same method's conduction edge in the perfect cell, with its atoms at rest, so a negative one is in the gap and a positive one in the band. That edge is at Γ, from a 2×2×2 mesh. Electrons that spread over more than a quarter of the atoms are the band's, and give no value. Atoms' shares and charges, lengths and harmonic wavenumbers are r²SCAN's. A free energy adds the ideal gas and three modes for each atom that comes or goes, and no other change in the film's vibrations or edges. To see whether the glass itself had relaxed, each full shell's form was undone, with any missing O put back in the best of up to 25 holes. A form one hop away wasn't, and may include such a gain. It's the end of one of the lowest few hops, and others may end lower. A metal counts as bonded to O and to H within 2.65 and 2.45 Å for In, 2.35 and 2.2 Å for Al and 2.5 and 2.25 Å for Zn. A bond to O is broken or made if it passes that by 0.15 Å on both sides. Coordinates are in Å from the O, the vacant site, the H or the middle of two H.", "film's_making": "The film is modelled by 6 cubic and periodic cells of 154 atoms, with no surface and no hydrogen of their own. They're fully oxidised (In at +3, Al at +3, Zn at +2), so no cation dopes them, and they have no carriers. A learned potential cooled each from a melt, at 30 K/ps from 1,900 to 700 K, at no pressure. Its cations began mixed at random, and cells so small can't show whether they would separate. r²SCAN relaxed the cells to zero pressure, though a cube keeps a shear stress, mostly of 1 to 2 GPa, and aged them: it put a vacancy (neutral, and +2) or a proton at each O, or a hydride beside each metal atom, relaxed, undid that and relaxed again, and kept forms that were over 0.04 eV lower with no O–O or metal–metal bond. A wider search can still find lower ones. A sputtered or ALD film isn't made so, and its structure may differ.", "known_errors": "A random sample of defects was repeated, across some tens of amorphous oxides of In or Sn with various other cations. At the same structures, 34 r²SCAN levels differed in VASP by 0.03 eV, and 70 formation energies by 0.05 (root mean squares; 2 and 4% of the gap). From each method's conduction edge, 136 levels lay on average 0.53 eV higher in r²SCAN than in the RPA with G₀W₀'s edge, and 0.38 higher in HSE06 (20 and 14% of G₀W₀'s gap). DD-PBE0's and HISS's differed from the RPA's by 2 and 4% of it (root mean squares), though their gaps are 19 and 23% wider. None of those was a one-electron level, or that of a hydroxyl's own search. The following tests are of the same methods in amorphous In–Ga–Zn oxides, and not in this film. At 34 sites r²SCAN's search was repeated with twice the effort and another seed. Of their 60 forms, 49 kept their energy within 0.05 eV. Seven came out lower, by up to 0.4 eV (about 30% of r²SCAN's gap), and four higher, by up to 0.75. Forms in five compositions were relaxed again in cells eight times as large, in r²SCAN at the lower cutoff and with no new search. Some bare vacancies then gave their electrons to the band, and fell by 0.4 to 1.5 eV (30% of r²SCAN's gap or more), so the small cell can hold forms that a film wouldn't. They were all three neutral ones whose filled level lay within 0.3 eV of the conduction edge, three of 13 from there to 0.7, and seven of nine at +1 within 0.6, but none of 13 deeper forms. With electrons kept at the defect, 39 levels moved by 0.05 eV (root mean square; 4% of that gap), and 81 formation energies by 0.06, but 20 others, in which more than five atoms move over 0.5 Å, by 0.18 (15%). Those tests were made before starts that rearrange the film were added at −1. With about twice the starts, that form's energy then stayed within 0.05 eV at 11 of 16 sites, fell at two, by up to 0.7 eV (about half of r²SCAN's gap), and rose at three, by up to 0.5. In cells eight times as large, 20 forms with two electrons trapped beside one H were relaxed again too. Five of the nine whose filled level lay over r²SCAN's conduction edge or within 0.3 eV of it gave them to the band, but none of 11 deeper ones. With their electrons kept, their levels moved by 0.05 eV (root mean square; 3% of r²SCAN's gap).", "lab_check": "Nothing that this method gives for defects in this film has been checked against measurements. Against six measured amorphous oxides with Sn or Mg, HSE06's gaps were on average 31% too narrow, and HISS's and DD-PBE0's 12 and 15% off (root mean squares). What follows is of the same method in oxides of In, Ga and Zn alone. We found no measured thermodynamic level or formation energy of this defect in an amorphous film, so those and their trends with composition are unchecked. In crystalline ZnO, r²SCAN makes H on an O site a shallow donor, as is observed. Five of hydrogen's harmonic wavenumbers in crystalline ZnO and In₂O₃ were 5.3% from measured ones in r²SCAN (root mean square, with the stretches' anharmonicity taken out), which just misses our bar of 5%. This defect's two were 8% low and 5% high. HSE06's gap of amorphous InGaZnO₄ is 21% under measured ones, and DD-PBE0's and HISS's are 8 to 9% over.", "cell": {"atoms": "In33 Al11 Zn22 O88", "side_Å": 12.61, "film's_density_g/cm³": 5.88}, "site": "cell 5, site 66 (Al2Zn), an O that was chosen at random, apart from its cell's others", "that_O_in_the_perfect_film": {"its_metals_(and_how_many_O_each_has)": "Al at 1.74 Å (4 O), Al at 1.75 Å (4 O), Zn at 1.98 Å (4 O)", "Bader_charge_e": -1.63, "electron's_potential_energy_over_the_mean_at_O_eV": -0.72, "atoms_within_3.5_Å_xyz": "O 0.00 0.00 0.00; Al 0.12 1.64 0.58; Al -1.32 -0.95 0.63; Zn 1.47 -0.99 -0.89; O 1.67 2.24 0.02; O -1.86 -1.96 -0.76; O -0.86 -1.90 1.99; O 0.20 1.75 2.32; O -2.87 -0.09 0.82; O -1.09 2.78 0.01; O 2.34 0.25 -2.16; O 1.18 -2.84 -1.27; Zn -2.83 1.76 0.08; In 3.30 0.83 0.33; O 3.21 -1.30 0.22; O 0.06 2.45 -2.46"}, "cell's_gap_eV": {"r²SCAN": 1.46, "HSE06": 2.54, "DD-PBE0": 3.46, "HISS": 3.43, "HSE06, relaxed": 2.64}, "calculated_static_permittivity_in_the_correction": 13.8, "charges": [{"charge": "+1", "starting_structures": "28", "hydrogen_is": "H on metal", "hydrogen": [{"nearest_O_Å": 2.402, "its_metals": "Zn at 1.61 Å (3 O), Al at 1.83 Å (4 O)", "Bader_charge_e": -0.57}], "from_the_chosen_site_Å": 0.38, "film's_change": {"furthest_move": "O by 1.27 Å", "move_over_0.5_Å": "3 O, 1 Al and 1 In", "bonds_broken": "2 In–O and 1 Zn–O", "bonds_made": "1 In–O and 2 Al–O"}, "atoms_within_3.5_Å_xyz": "H 0.00 0.00 0.00; Zn 1.19 -0.77 -0.76; Al -1.45 -0.36 1.05; O -0.82 1.13 1.96; O -1.96 -1.48 -0.53; Al -0.17 2.47 1.04; O 1.40 2.36 0.26; O -1.09 -1.64 2.17; O 2.09 0.44 -2.05; O 1.00 -2.62 -1.19; In 2.98 0.97 0.52; O 3.00 -1.11 0.33; O -3.20 0.17 0.97; O -1.47 3.07 0.04", "H's_wavenumbers_cm⁻¹": [1725, 879, 550], "formation_energy_eV": {"r²SCAN": 4.5, "HSE06": 4.66, "DD-PBE0": 5.13, "HISS": 5.55, "HSE06, relaxed": 4.76}, "of_which_the_images'_correction_in_r²SCAN_eV": 0.07, "a_lower_form_one_hop_away": {"hop": "the O about the H rearrange", "barrier_in_r²SCAN_eV": 0.51, "formation_energy_eV": {"r²SCAN": 4.37, "HSE06": 4.4, "DD-PBE0": 4.84, "HISS": 5.14, "HSE06, relaxed": 4.49}}, "to_add_for_a_free_energy_eV": {"for its H, against 0.05 bar of H₂": {"100 °C": 0.31}, "note": "Those two gases can't be in equilibrium together. In H₂, water sets a far lower potential for O, which wasn't calculated."}}, {"charge": "0", "starting_structures": "11, of which 6 gave electrons to the conduction band", "hydrogen_is": "H on metal", "hydrogen": [{"nearest_O_Å": 2.61, "its_metals": "Zn at 1.71 Å (3 O), Al at 1.95 Å (3 O), Al at 1.96 Å (3 O)", "Bader_charge_e": -1.0}], "trapped_electrons": {"of_the_highest_filled_level": "Al with 3 O has 16% (and gains 0.18 e), Al with 3 O has 15% (and gains 0.19 e), Zn with 3 O has 8% (and gains 0.18 e)", "closest_of_those_metals": "Al–Al at 2.73 Å, against 2.97 in the perfect film"}, "from_the_chosen_site_Å": 0.43, "film's_change": {"furthest_move": "O by 0.19 Å"}, "trapped_electrons'_Kohn–Sham_level_eV": {"r²SCAN": 0.04, "HSE06": -0.5, "DD-PBE0": -1.35, "HISS": -1.08, "HSE06, relaxed": -0.55}, "formation_energy_eV": {"r²SCAN": 6.2, "HSE06": 6.13, "DD-PBE0": 6.18, "HISS": 6.56, "HSE06, relaxed": 6.15}}, {"charge": "−1", "starting_structures": "66, of which 31 gave electrons to the conduction band, 8 trapped their charge elsewhere in the film and 2 went to another place or bonding", "hydrogen_is": "H on metal", "hydrogen": [{"nearest_O_Å": 2.648, "its_metals": "Al at 1.65 Å (3 O), Al at 1.67 Å (3 O)", "Bader_charge_e": -0.83}], "trapped_electrons": {"of_the_highest_filled_level": "In with 4 O has 24% (and gains 0.72 e), Zn with 3 O has 18% (and gains 0.36 e)", "closest_of_those_metals": "In–Zn at 2.64 Å, against 5.15 in the perfect film"}, "from_the_chosen_site_Å": 0.29, "film's_change": {"furthest_move": "Zn by 1.43 Å", "move_over_0.5_Å": "3 Zn, 3 In and 5 O", "bonds_broken": "2 In–O and 4 Zn–O", "bonds_made": "1 In–O and 3 Zn–O"}, "atoms_within_3.5_Å_xyz": "H 0.00 0.00 0.00; Al 0.23 1.54 0.57; Al -1.14 -1.05 0.64; O -1.60 -1.95 -0.81; O 1.79 2.02 -0.03; O 0.34 1.55 2.29; O -0.98 2.60 -0.08; O -0.47 -2.03 1.85; O -2.65 -0.22 0.92; Zn -2.74 1.73 0.29; O 0.31 2.30 -2.52", "H's_wavenumbers_cm⁻¹": [1939, 1130, 665], "trapped_electrons'_Kohn–Sham_level_eV": {"r²SCAN": -0.28, "HSE06": -0.82, "DD-PBE0": -1.64, "HISS": -1.29, "HSE06, relaxed": -0.95}, "formation_energy_eV": {"r²SCAN": 6.3, "HSE06": 6.03, "DD-PBE0": 5.7, "HISS": 6.17, "HSE06, relaxed": 5.95}, "of_which_the_images'_correction_in_r²SCAN_eV": 0.1, "to_add_for_a_free_energy_eV": {"note": "Those two gases can't be in equilibrium together. In H₂, water sets a far lower potential for O, which wasn't calculated."}}], "level_(+1/−1)_from_the_conduction_edge_eV": {"r²SCAN": 0.9, "HSE06": 0.68, "DD-PBE0": 0.29, "HISS": 0.31, "HSE06, relaxed": 0.59}, "that_level_with_the_lower_forms_one_hop_away_eV": {"r²SCAN": 0.96, "HSE06": 0.82, "DD-PBE0": 0.43, "HISS": 0.52, "HSE06, relaxed": 0.73}, "stable_charge_at_the_conduction_edge,_before_any_hop": {"r²SCAN": "+1", "HSE06": "+1", "DD-PBE0": "+1", "HISS": "+1", "HSE06, relaxed": "+1"}, "those_methods_agree_on_it": true, "formation_energy_of_this_site's_vacancy_with_no_H,_before_any_settling_elsewhere,_by_charge_eV": {"+2": {"r²SCAN": 4.8, "HSE06": 4.99, "DD-PBE0": 5.84, "HISS": 6.2, "HSE06, relaxed": 5.14}, "0": {"r²SCAN": 5.78, "HSE06": 5.55, "DD-PBE0": 5.61, "HISS": 6.07, "HSE06, relaxed": 5.56}}, "energy_of_filling_it_from_H₂,_for_each_H,_with_electrons_at_the_conduction_edge_eV": {"from charge 0 to +1": {"r²SCAN": -1.28, "HSE06": -0.89, "DD-PBE0": -0.48, "HISS": -0.53, "HSE06, relaxed": -0.8}, "from charge +2 to +1": {"r²SCAN": -0.29, "HSE06": -0.32, "DD-PBE0": -0.71, "HISS": -0.65, "HSE06, relaxed": -0.38}}, "notes": ["At charge 0, in r²SCAN, HSE06 and relaxed HSE06, the highest filled level lies over the conduction edge or within 0.6 eV of it, so in a larger cell the band may take its electrons.", "At charge 0, the program warns of unconfirmed_state in relaxed HSE06.", "At charge −1, in r²SCAN, the highest filled level lies over the conduction edge or within 0.3 eV of it, so in a larger cell the band may take its electrons.", "At charge −1, a start whose charge was trapped further off, and so doesn't count as this defect's, lay 0.7 eV lower in the search.", "At charge −1, a start in which the vacancy or its H went to another place or bonding lay 0.8 eV lower in the search."], "note_on_the_runs": "A run of rough relaxations has up to four, with the time of all and the steps of the longest.", "run_times": ["rough r²SCAN relaxations of a search, in our DFT code, 53 runs (154 atoms): 73 to 2,677 s each on 4 vCPUs (AMD EPYC, Intel Xeon).", "relaxations with a learned potential, and not DFT, 2 runs (154 atoms): 8 s each on one shared H100.", "r²SCAN relaxation and single point, in our DFT code, 4 runs (154 atoms): 261 to 463 s each on 8 vCPUs (AMD EPYC, Intel Xeon).", "single points in HSE06, DD-PBE0, HISS, with the search for lower states, in our DFT code, 2 runs (154 atoms): 42 to 62 s each on one H100.", "HSE06 relaxation and single point, in our DFT code, 3 runs (154 atoms): 347 to 5,599 s each on 16 vCPUs (AMD EPYC, Intel Xeon).", "r²SCAN force constants by finite differences, in our DFT code, 3 runs (154 atoms): 206 to 373 s each on 8 vCPUs (Intel Xeon).", "single points in HSE06, DD-PBE0, HISS, with the search for lower states, in our DFT code, 2 runs (154 atoms): 649 to 4,152 s each on 16 vCPUs (AMD EPYC).", "the molecule O₂ in each method, in our DFT code (2 atoms): 195 s on 8 vCPUs (AMD EPYC).", "the molecule H₂ in each method, in our DFT code (2 atoms): 158 s on 8 vCPUs (AMD EPYC).", "HSE06 relaxation and single point, in our DFT code (154 atoms): 26 s on one H100.", "single points in r²SCAN, HSE06, DD-PBE0, HISS, with the search for lower states, in our DFT code (154 atoms): 115 s on one H100.", "single points in HSE06, with the search for lower states, in our DFT code (154 atoms): 33 s on one H100."]}